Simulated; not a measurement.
{"formula": "GeI2", "space_group": "P-3m1", "property": "relaxed structure and ground state", "method": {"name": "r²SCAN+rVV10", "program": "dft", "spin_orbit_shift_from": {"band gap": "r²SCAN+rVV10+SOC", "formation energy": "r²SCAN+rVV10+SOC"}, "in_general": "The crystal is relaxed with density functional theory in a plane-wave PAW code, using r²SCAN+rVV10, with spin. That is r²SCAN, a meta-GGA functional, with the nonlocal rVV10 term for dispersion forces. DFT starts from a learned potential's guess (PET-MAD or PET-OMat) where that lies near the starting structure, and from the starting structure too where the guess goes far. A few collinear magnetic orders are tried wherever a moment survives, and the relaxation keeps the starting symmetry unless such an order lowers it. All this is at 0 K, for perfectly ordered crystals, without zero-point energy, spin–orbit coupling or a Hubbard U."}, "structure": {"cell": {"a": 4.223, "c": 6.895}, "sites": [["Ge", "1a", 0, 0, 0], ["I", "2d", "1/3", "2/3", 0.2534]], "relaxed_in": "r²SCAN+rVV10", "starting_structure": "a calculated one from the Materials Cloud three-dimensional crystals database, as copied in the data set Massive Atomic Diversity", "before_relaxation": {"space_group": "P-3m1", "cell": {"a": 4.191, "c": 6.873}, "sites": [["Ge", "1a", 0, 0, 0], ["I", "2d", "1/3", "2/3", 0.252]]}}, "values": {"volume_Å3_per_atom": 35.5, "density_g_per_cm3": 5.09, "formation_energy_eV_per_atom": -0.309, "cohesive_energy_eV_per_atom": 2.63, "band_gap_eV": 2.19, "least_direct_gap_eV": 2.21, "formation_energy_with_spin_orbit_eV_per_atom": -0.295, "band_gap_with_spin_orbit_eV": 2.05, "magnetic_order": "none"}, "notes_on_the_results": {"notes": ["Relaxed GeI₂: space group P-3m1, 3 atoms in the primitive cell, 35.50 Å³ per atom, 5.09 g/cm³", "Neighbours: Ge has 6 I at 3.00 Å [GeI₆ octahedron]. I has 3 Ge at 3.00 Å.", "The strongest bonds, judged by their lengths, form layers, and the shortest contact between those is I–I at 4.18 Å.", "Formation energy: −0.309 eV per atom, from Ge (space group Fd-3m) and solid I₂ (space group Cmce).", "Magnetism: no moments survive from a start with parallel spins.", "Band gap (r²SCAN+rVV10): 2.19 eV, indirect, from a point near k = (0.1, 0, 0.42) to A. At their nearest, the two edges' k-points lie 0.19 Å⁻¹ apart. The least direct gap is 2.21 eV, at A. Here k is in the reciprocal axes of the conventional cell.", "Band gap in r²SCAN+rVV10, with spin–orbit coupling: 2.05 eV, against 2.19 eV without it. With it the gap is direct, or nearly so.", "In r²SCAN+rVV10 the coupling raises the formation energy by 0.014 eV per atom, to −0.295."]}, "run_times": {"this_calculation": ["r²SCAN+rVV10 single point, 2 runs (3 atoms): 5 s (108 k-points, spin-polarised) and 5 s (75 k-points) on 4 vCPUs.", "r²SCAN+rVV10 relaxation, 2 runs (3 atoms): 8 s (108 k-points, 6 steps) and 9 s (450 k-points, 4 steps) on 4 vCPUs (Intel Xeon 6975P-C).", "r²SCAN+rVV10 single point with band energies, 4 runs (3 atoms, 144 k-points): from 4 s (bands at 33 k-points) to 7 s (bands at 70 k-points) on 4 vCPUs (AMD EPYC), summing to 22 s.", "r²SCAN+rVV10+SOC single point with band energies (3 atoms, 75 k-points, bands at 10 k-points): 8 s on 4 vCPUs (AMD EPYC).", "r²SCAN+rVV10+SOC single point with band energies (3 atoms, 75 k-points, with a search for the band edges over many further k-points): 5 s on 16 vCPUs (AMD EPYC).", "Together these used 5.1 vCPU-minutes."]}}